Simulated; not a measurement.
{"series": "Capture at the levels of La_Hf–Mg_Hf in Hf₀.₅Zr₀.₅O₂ in hafnia's polar orthorhombic form, with Hf and Zr in alternate (001) planes", "what_changes": "the charge", "about": "These values are gathered from the members' own records, and the series may have further members that aren't given here. A pair of members is compared in the methods that have both. The methods disagree on it if two put it in opposite orders, each by more than any stated margin, and it's otherwise too close to tell if one is within that margin. Signs are counted likewise. A percentage is null where the mean size is within the margin. Agreement between methods doesn't show that they're right.", "quantities": [{"quantity": "the level above the valence band, in eV", "methods_and_checks": ["DFT, in supercells of 120 to 224 sites, with the screened hybrid HSE06, r²SCAN with 1/ε∞ of exact exchange (DD-r²SCAN), the middle-range hybrid HISS and plain r²SCAN. Each has its own band edges and its own curves, along the line between the two charges' minima. A small v is a vacancy. HSE06's levels passed their lab check, missing 55 measured ones, mostly in Si, Ge and GaN, by 0.13 eV on average (10% of the gap), while HISS's and r²SCAN's failed it. HSE06's differences within a host missed by 0.14 eV, nearly their own mean size, its only three in oxides were about 0.4 eV too shallow, and no gate oxide or silicon nitride was checked."], "members": [{"member": "(+2/+1)", "note": "Its own record has further notes. It's outside the gap in r²SCAN. The search for starts, in HSE06 or r²SCAN, met a state well under its own lowest La_Hf–Mg_Hf(+2), at this charge or another, in which the host had rearranged further or another defect had formed. That state wasn't taken as a start. The search for starts, in HSE06 or r²SCAN, met a state well under its own lowest La_Hf–Mg_Hf(+1), at this charge or another, in which the host had rearranged further or another defect had formed. That state wasn't taken as a start.", "HSE06": 0.41, "DD-r²SCAN": 0.82, "HISS": 0.92}, {"member": "(+1/0)", "note": "Its own record has further notes. It's outside the gap in r²SCAN. The search for starts, in HSE06 or r²SCAN, met a state well under its own lowest La_Hf–Mg_Hf(+1), at this charge or another, in which the host had rearranged further or another defect had formed. That state wasn't taken as a start. The search for starts, in HSE06 or r²SCAN, met a state well under its own lowest La_Hf–Mg_Hf(0), at this charge or another, in which the host had rearranged further or another defect had formed. That state wasn't taken as a start.", "HSE06": 0.59, "DD-r²SCAN": 0.95, "HISS": 1.01, "r²SCAN": -0.01}, {"member": "(0/-1)", "note": "Its own record has further notes. The search for starts, in HSE06 or r²SCAN, met a state well under its own lowest La_Hf–Mg_Hf(0), at this charge or another, in which the host had rearranged further or another defect had formed. That state wasn't taken as a start.", "HSE06": 0.93, "DD-r²SCAN": 1.29, "r²SCAN": 0.27}, {"member": "(-1/-2)", "note": "-2 is never the stable charge. Its own record has further notes.", "HSE06": 2.03, "DD-r²SCAN": 2.19, "HISS": 2.58, "r²SCAN": 1.01}, {"member": "(-2/-3)", "note": "-2 is never the stable charge. Its own record has further notes.", "HSE06": 1.46, "DD-r²SCAN": 1.83, "HISS": 1.94, "r²SCAN": 0.81}]}, {"quantity": "the mean of the two charges' relaxation energies, in eV", "methods_and_checks": ["DFT, in supercells of 120 to 224 sites, with the screened hybrid HSE06, r²SCAN with 1/ε∞ of exact exchange (DD-r²SCAN), the middle-range hybrid HISS and plain r²SCAN. Each has its own band edges and its own curves, along the line between the two charges' minima. A small v is a vacancy. These missed their lab check: 20 in HSE06, mostly in GaN, were too large by 0.17 eV on average (53% of their mean), as an offset and not a factor, though changes within a host were good to 28%."], "members": [{"member": "(+2/+1)", "note": "Its own record has further notes. HSE06's, DD-r²SCAN's and r²SCAN's rest on an extended curve.", "HSE06": 1.14, "DD-r²SCAN": 1.24, "HISS": 1.36, "r²SCAN": 0.72}, {"member": "(+1/0)", "note": "Its own record has further notes. HSE06's, DD-r²SCAN's and r²SCAN's rest on an extended curve.", "HSE06": 1.31, "HISS": 1.5, "r²SCAN": 1.03}, {"member": "(0/-1)", "note": "Its own record has further notes. HSE06's, DD-r²SCAN's and r²SCAN's rest on an extended curve.", "HSE06": 1.64, "HISS": 1.69}, {"member": "(-1/-2)", "note": "-2 is never the stable charge. Its own record has further notes. HSE06's, HISS's and r²SCAN's rest on an extended curve.", "HSE06": 3.31, "DD-r²SCAN": 3.4, "HISS": 4.1, "r²SCAN": 2.63}, {"member": "(-2/-3)", "note": "-2 is never the stable charge. Its own record has further notes. r²SCAN's rests on an extended curve.", "HSE06": 1.44, "DD-r²SCAN": 1.5, "HISS": 1.64, "r²SCAN": 1.14}]}, {"quantity": "the classical barrier to capturing an electron, in eV, where the level is in the gap and the curves give one under 2.5", "methods_and_checks": ["DFT, in supercells of 120 to 224 sites, with the screened hybrid HSE06, r²SCAN with 1/ε∞ of exact exchange (DD-r²SCAN), the middle-range hybrid HISS and plain r²SCAN. Each has its own band edges and its own curves, along the line between the two charges' minima. A small v is a vacancy. These missed their lab check: half of 16 in HSE06 were 0.12 to 2.3 eV where the measured activation energy is under 0.09, so a high one doesn't show that the real capture is slow."], "members": [{"member": "(+2/+1)", "note": "Its own record has further notes. HSE06's is over 2.5."}, {"member": "(+1/0)", "note": "Its own record has further notes. HSE06's, DD-r²SCAN's and HISS's rest on an extended curve."}, {"member": "(0/-1)", "note": "Its own record has further notes."}, {"member": "(-1/-2)", "note": "-2 is never the stable charge. Its own record has further notes. HSE06's, DD-r²SCAN's, HISS's and r²SCAN's rest on an extended curve.", "HSE06": 0.02, "DD-r²SCAN": 0.0, "HISS": 0.03, "r²SCAN": 0.0}, {"member": "(-2/-3)", "note": "-2 is never the stable charge. Its own record has further notes."}]}, {"quantity": "the classical barrier to capturing a hole, in eV, where the level is in the gap and the curves give one under 2.5", "methods_and_checks": ["DFT, in supercells of 120 to 224 sites, with the screened hybrid HSE06, r²SCAN with 1/ε∞ of exact exchange (DD-r²SCAN), the middle-range hybrid HISS and plain r²SCAN. Each has its own band edges and its own curves, along the line between the two charges' minima. A small v is a vacancy. These missed their lab check: half of 16 in HSE06 were 0.12 to 2.3 eV where the measured activation energy is under 0.09, so a high one doesn't show that the real capture is slow."], "members": [{"member": "(+2/+1)", "note": "Its own record has further notes. DD-r²SCAN's rests on an extended curve.", "DD-r²SCAN": 0.03, "HISS": 0.03}, {"member": "(+1/0)", "note": "Its own record has further notes. HSE06's and DD-r²SCAN's rest on an extended curve.", "HSE06": 0.07, "DD-r²SCAN": 0.01, "HISS": 0.02}, {"member": "(0/-1)", "note": "Its own record has further notes. HSE06's, DD-r²SCAN's, HISS's and r²SCAN's rest on an extended curve.", "HSE06": 0.06, "DD-r²SCAN": 0.01, "HISS": 0.01}, {"member": "(-1/-2)", "note": "-2 is never the stable charge. Its own record has further notes.", "DD-r²SCAN": 0.09}, {"member": "(-2/-3)", "note": "-2 is never the stable charge. Its own record has further notes. HSE06's, DD-r²SCAN's, HISS's and r²SCAN's rest on an extended curve.", "HSE06": 0.02, "DD-r²SCAN": 0.09, "HISS": 0.05, "r²SCAN": 0.0}]}]}